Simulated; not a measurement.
{"formula": "YIn3S6", "space_group": "P2_1/m", "property": "point defect", "of": {"defect": "Mg on Y's site"}, "method": {"name": "HSE06 supercell at one k-point, with the atoms held where r²SCAN left them after a search in PBEsol, and corrected for its size", "program": "VASP 6.6.1, with our DFT code for the band gap and the permittivities, and pydefect 0.10.1 for the correction"}, "notes": ["Charges from +1 to −1 were calculated, in a supercell of 60 atoms whose images lie 10.8 Å apart. There, at one mean-value k-point, away from Γ, VASP relaxed nine defect structures with PBEsol, and then, with r²SCAN, the best at each charge that the defect held. A relaxation stops, often at its first step in the second functional, once it is predicted to gain under 4 meV more in the first or 8 meV in the second, and that gain is counted. One that runs out of steps may have up to 50 meV left. The size correction (after Kumagai and Oba) uses a static permittivity of 17 to 22 by axis.", "This Mg has no valence electron left to give once the defect's charge is −1, so at +1 the further holes are on the host's atoms. Only the nearest neighbours are listed, so longer bonds may be left out.", "The remaining notes are on the crystal's structure and ground state.", "The gap in r²SCAN is typically 20 to 30% too narrow, by our tests."], "structure": {"cell": {"a": 10.85, "b": 3.852, "c": 11.221, "beta": 111.95}, "sites": [["Y", "2e", 0.2019, 0.25, 0.051], ["In", "2e", 0.334, 0.25, 0.4387], ["In", "2e", 0.5962, 0.25, 0.1692], ["In", "2e", 0.9824, 0.25, 0.7048], ["S", "2e", 0.1049, 0.25, 0.4515], ["S", "2e", 0.2396, 0.25, 0.7976], ["S", "2e", 0.5616, 0.25, 0.3961], ["S", "2e", 0.5895, 0.25, 0.9283], ["S", "2e", 0.7606, 0.25, 0.7449], ["S", "2e", 0.9631, 0.25, 0.101]], "relaxed_in": "r²SCAN", "starting_structure": "a calculated one from the Alexandria database"}, "values": {"host_band_gap_eV": 1.98, "stable_charges": [1, -1], "transition_levels": [{"charges": "+1/-1", "above_valence_band_eV": 0.97, "below_conduction_band_eV": 1.01}]}, "ground_state": {"method": "r²SCAN", "program": "our DFT code", "energy_above_hull_meV_per_atom": 34, "magnetic_order": "none"}, "notes_on_the_results": {"notes": ["VASP then ran HSE06 on four of the defect's structures and on the perfect cell, with the atoms held. Those are the states that were stable in r²SCAN or might become so, and the hybrid hasn't tested any other charge. The valence-band top is the perfect cell's highest level, moved by r²SCAN's step from its k-point to the true top, and the gap of 2.0 eV is HSE06's by our DFT code.", "As the Fermi level rises through the gap, the defect's charge goes from +1 to −1. (+1/−1) lies 0.97 eV above the valence-band top and 1.01 eV below the conduction-band bottom. It takes more than one electron at once (negative U), and there the charge 0 lies 0.46 eV higher.", "Counting from the valence-band top, the study from r²SCAN's energies, in the same gap, has (+1/−1) at 0.91 eV.", "At a charge of −1, it has 8 S at 2.57 to 3.12 Å, where Y had 8 S at 2.75 to 3.02 Å, and lies 0.3 Å off the site. At a charge of +1, it has 5 S at 2.49 to 2.80 Å, where Y had 8 S at 2.75 to 3.02 Å (of which 3 S are now 3.12 to 3.76 Å away), and lies 0.7 Å off the site, and one S atom has moved 0.8 Å towards the defect's site, and two S have formed a bond of 2.12 Å."], "on_the_method": {"known_error": "Only two deep acceptors' levels were checked, which were 0.06 and 0.13 eV deeper than measured."}}, "run_times": {"this_property": ["Our DFT code, r²SCAN single point (20 atoms, 24 k-points): 14 s on 4 vCPUs (Intel Xeon 6975P-C).", "Our DFT code, HSE06 single point with band energies (20 atoms, 30 k-points, bands at 3 k-points): 3.9 min on 16 vCPUs (AMD EPYC).", "Our DFT code, r²SCAN single point with band energies (20 atoms, 48 k-points, bands at 4 k-points): 21 s on 4 vCPUs (Intel Xeon).", "Our DFT code, r²SCAN DFPT Γ-point phonons, permittivity and Born charges with their ground state (20 atoms, 40 k-points, further k-points of its own for the field's response): 5.2 min on 4 vCPUs (AMD EPYC).", "pydefect, finite-size charge corrections, 15 runs: 2 to 4 s each on 4 vCPUs, summing to 34 s.", "Its runs, timed or not, include those on the perfect crystal, and the semilocal search for the defect's structures."]}}